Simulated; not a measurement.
{"property": "core-level binding energies and their shifts (XPS)", "surface": "bare Cu₂O(111)", "species": "SiMe3(NMe2) ((dimethylamino)trimethylsilane), adsorbed whole. Its N is bonded to 1 Cu of the surface.", "structure_from": "r²SCAN+rVV10 in our DFT code relaxed it, after a search with a learned potential. It's the lowest structure found in which the adsorbate stays whole, and its reactions, which may lead lower, weren't searched for. In that functional it lies at -1.80 eV from the clean slab and the free adsorbate.", "series": ["Core levels after adsorption of trimethylsilyl compounds, Me3SiX, on bare Cu₂O(111), changing the group X", "Core levels after adsorption of SiMe3(NMe2) on bare oxides, changing the oxide"], "slab": "The slab was cut from the bulk crystal, with 4 trilayers, of which the lowest 2 are held. Its back is bare and relaxed. Here its cell has 32 O, 64 Cu, Si, 5 C, 15 H and N in all, on 1.24 nm², which makes 0.81 of the added species per nm². This is the stoichiometric face, whose singly bonded Cu have sunk sideways, 1.6 Å from their sites, and move easily. A face without them may be more stable, and wasn't tried. The clean face is metastable, as a rearranged form of a slab of 96 atoms lies about 0.1 eV lower in r²SCAN+rVV10.", "definition": "A binding energy is the energy that takes one electron out of that atom's core shell, with the other electrons relaxed and the nuclei held, as in the main line of an X-ray photoelectron spectrum (XPS). It counts from the clean face's vacuum level, with the substrate's own lines held where they are on the clean face, as spectra are aligned in practice. A measured spectrum counts from the sample's Fermi level, and so lies several eV lower, so it's the distances between the lines here, the substrate's included, that compare with one. A shift is this line less the other, so that a positive one is a higher binding energy. Its initial-state part is the change in the depth of the shell's Kohn–Sham level without a hole, and its final-state part is the rest, which is negative where the hole is better screened. Satellites, multiplets and vibrations are left out.", "method": "Plane-wave PAW DFT in VASP 6.6.1, in r²SCAN, HSE06 and PBEsol, all on that one structure, with a cutoff of 450 eV, real-space projectors, Gaussian smearing of 0.05 eV, the Γ point, and the Coulomb kernel cut off across the vacuum. The PAW files are O, Cu, Si_GW, C, H and N_GW. Each energy is the difference of two self-consistent total energies, with and without the hole (ΔSCF). The hole is spherical and has no spin, and the rest of the core is frozen. The runs have no spin. The electron leaves the slab. Our own classical correction turns the thin slab, with a hole in every cell, into a thick solid with one hole. It treats the hole as a charge in a layered dielectric (after Komsa and Pasquarello, Phys. Rev. Lett. 110, 095505, 2013), whose permittivity is the slab's own answer to a field in r²SCAN. With a hole the bands' fillings are held, with few or no empty bands, so VASP's warnings of too few bands and of their order are expected. The energy is minimised until a step gains under 3 meV, or for at most 16 steps (twice, if those still gain over 30), in PBEsol from the ground state's orbitals, and then in each other functional from the last one's. That aims at the state which grows out of the ground state, though where the hole pulls an empty level down, electrons can drift into it. Charges are Bader's, from critic2, and count the hole's own. They're only a rough guide to a shift, since a hole makes its atom's basin swell, and the border between two atoms of one element moves easily. So a species' gain of Bader electrons overstates what the hole draws from the slab, most of all where its atom is bonded to the surface. A bond here is a distance within about 0.4 Å of the sum of two covalent radii.", "scale": "The calculation gives only differences, so each functional is made to match one measured line of each element, which no shift depends on: Si 2p3/2 at 107.1 eV in SiH4 gas (our estimate from the 107.3 eV that Ozaki et al., 2016 give for Si 2p, which we take for the doublet's centre); N 1s at 405.52 eV in NH3 gas (as given by Jana and Herbert, 2023); C 1s at 290.84 eV in CH4 gas (as given by Wang and Chong, 2025); Cu 2p3/2 at 932.7 eV from the Fermi level in copper (as given by the X-Ray Data Booklet), with HSE06 made to match r²SCAN on Cu(hfac)(vtms) gas instead; O 1s at 539.9 eV in H2O gas (as given by Ozaki et al., 2016). ", "known_errors": "Our lab check was on OH, water and small molecules on oxides, half of them on TiO₂. r²SCAN missed 14 measured shifts between two lines of one element in one sample by 0.30 eV on average, or 11% of their mean size (HSE06 by 0.31 eV and PBEsol by 0.29 eV), and by 1.1 at most, and had the right sign in 14 of the 14 of 0.2 eV or more. It missed 4 distances between lines of unlike elements by 0.34 eV on average, or 0.16% (HSE06 by 0.26 eV and PBEsol by 0.53 eV), and by 0.5 at most. That met our own marks. It had no case like this one, with such a species on this sort of substrate, so these values' errors may be larger. A transition metal's own line in a compound is less sure: r²SCAN missed 6 measured shifts of Ti, Cr, Fe and Co between gases by 0.45 eV on average, or 18% (HSE06 by 0.30 eV). The scale of Cu is set in a metallic crystal, and carries over to other materials less well. On such scales r²SCAN's binding energies of gases were off from measurements by -0.1 to +0.1 eV for Sn, -1.2 to -0.3 eV for Ti, -1.1 to -0.3 eV for Cr, +0.3 to +0.4 eV for Fe and +0.2 to +0.9 eV for Co (at most 0.3%), and no other element was tested. A distance between such a line and another element's has that error too, and shifts between like compounds should be surer. On the molecules by which we chose the PAW files, r²SCAN's shifts differed on average from those of all-electron PySCF, whose whole core relaxes, by 0.18 eV for Si (7%; 6 molecules; 0.11 eV in the final-state part alone), 0.04 eV for N (1%; 8 molecules; 0.02 eV in the final-state part alone), 0.05 eV for C (1%; 10 molecules; 0.03 eV in the final-state part alone), 0.09 eV for Cu (16%; 3 molecules; 0.10 eV in the final-state part alone) and 0.03 eV for O (2%; 8 molecules; 0.05 eV in the final-state part alone). In tests on a few insulators and semiconductors, a line moved by 0.03 eV on average and 0.16 at most with the holes twice as far apart, at the same coverage (21 holes, in PBEsol); by 0.03 eV on average and 0.10 at most with a thicker slab (9 holes, in PBEsol); by 0.01 eV on average and 0.08 at most with a finer k-mesh (15 holes, in PBEsol); by 0.03 eV on average and 0.13 at most with a cutoff of 600 eV and exact projectors (9 holes, in r²SCAN). Between our thin slabs of one compound, the distance of the substrate's own lines from each other varies by up to about 0.4 eV (0.7 in SrTiO₃). No shift of a surface species from a free molecule was checked against measurements, and such a one also has the error of the face's vacuum level. The lines are for this coverage, and include the field of the species in the other cells. In three PBEsol tests outside metals, a quarter of the coverage moved a line by 0.14 to 0.37 eV, or 14 to 27% of the species' change to the vacuum level. A line also depends on its structure: bonds 0.02 Å shorter moved one molecule's Hf 4f by 0.22 eV.", "substrate": {"about": "Its own lines are of a hole on one atom near the clean slab's middle, which is only 4 Å under its outermost atoms, moved by their initial-state shifts to the mean of that element's atoms there.", "binding_energy_eV": {"Cu 2p3/2": {"r²SCAN": 937.39, "HSE06": 937.46, "PBEsol": 937.4}, "O 1s": {"r²SCAN": 535.73, "HSE06": 535.67, "PBEsol": 536.01}}, "standard_deviation_of_those_atoms'_levels_in_r²SCAN_eV": {"Cu": 0.1, "O": 0.0}, "electronic_permittivity_in_the_slab's_middle_in_r²SCAN": 10.1, "change_of_the_vacuum_level_from_the_clean_face's_in_r²SCAN_eV": -1.19}, "lines": [{"line": "Si 2p3/2", "atom": "Si1", "which_is": "Si in SiMe3(NMe2), bonded to N and 3 C", "atoms_like_it_with_itself": 1, "bond_lengths_ang": {"N": [1.84], "C": [1.85, 1.86, 1.87]}, "height_over_the_clean_face's_outermost_heavy_atom_ang": 2.8, "binding_energy_eV": {"r²SCAN": 106.31, "HSE06": 106.36, "PBEsol": 106.26}, "shifts": [{"from": "free SiMe3(NMe2)'s Si bonded to N and 3 C", "eV": {"r²SCAN": 0.45, "HSE06": 0.49, "PBEsol": 0.4}, "initial-state_part_in_r²SCAN_eV": 1.74, "final-state_part_in_r²SCAN_eV": -1.29}], "in_r²SCAN": {"bader_charge_without_and_with_the_hole_e": [2.83, 2.04], "species'_gain_of_bader_electrons_with_the_hole": 0.16, "correction_for_the_hole's_images_already_included_eV": 2.95}}, {"line": "N 1s", "atom": "N2", "which_is": "N in SiMe3(NMe2), bonded to 2 C and Si, and to Cu of the surface", "atoms_like_it_with_itself": 1, "bond_lengths_ang": {"C": [1.49, 1.49], "Si": [1.84], "surface Cu": [1.97]}, "height_over_the_clean_face's_outermost_heavy_atom_ang": 1.7, "binding_energy_eV": {"r²SCAN": 404.88, "HSE06": 404.94, "PBEsol": 405.0}, "shifts": [{"from": "free SiMe3(NMe2)'s N bonded to 2 C and Si", "eV": {"r²SCAN": 1.14, "HSE06": 1.18, "PBEsol": 1.12}, "initial-state_part_in_r²SCAN_eV": 2.98, "final-state_part_in_r²SCAN_eV": -1.84}], "in_r²SCAN": {"bader_charge_without_and_with_the_hole_e": [-1.4, -1.28], "species'_gain_of_bader_electrons_with_the_hole": 0.24, "correction_for_the_hole's_images_already_included_eV": 2.76}}, {"line": "C 1s", "atom": "C3", "which_is": "C in SiMe3(NMe2), bonded to 3 H and N", "atoms_like_it_with_itself": 2, "bond_lengths_ang": {"H": [1.09, 1.09, 1.1], "N": [1.49]}, "height_over_the_clean_face's_outermost_heavy_atom_ang": 2.0, "binding_energy_eV": {"r²SCAN": 290.96, "HSE06": 291.0, "PBEsol": 290.89}, "shifts": [{"from": "free SiMe3(NMe2)'s C bonded to 3 H and N", "eV": {"r²SCAN": -0.2, "HSE06": -0.17, "PBEsol": -0.26}, "initial-state_part_in_r²SCAN_eV": 1.49, "final-state_part_in_r²SCAN_eV": -1.69}], "in_r²SCAN": {"bader_charge_without_and_with_the_hole_e": [0.26, -0.82], "species'_gain_of_bader_electrons_with_the_hole": 0.17, "range_of_the_like_atoms'_initial-state_shifts_from_this_one_eV": [0.0, 0.11], "correction_for_the_hole's_images_already_included_eV": 2.76}}, {"line": "C 1s", "atom": "C4", "which_is": "C in SiMe3(NMe2), bonded to 3 H and Si", "atoms_like_it_with_itself": 3, "bond_lengths_ang": {"H": [1.09, 1.09, 1.09], "Si": [1.86]}, "height_over_the_clean_face's_outermost_heavy_atom_ang": 2.2, "binding_energy_eV": {"r²SCAN": 289.47, "HSE06": 289.55, "PBEsol": 289.46}, "shifts": [{"from": "free SiMe3(NMe2)'s C bonded to 3 H and Si", "eV": {"r²SCAN": -0.2, "HSE06": -0.15, "PBEsol": -0.28}, "initial-state_part_in_r²SCAN_eV": 1.3, "final-state_part_in_r²SCAN_eV": -1.5}], "in_r²SCAN": {"bader_charge_without_and_with_the_hole_e": [-0.71, -1.45], "species'_gain_of_bader_electrons_with_the_hole": 0.12, "range_of_the_like_atoms'_initial-state_shifts_from_this_one_eV": [-0.17, 0.18], "correction_for_the_hole's_images_already_included_eV": 2.84}}, {"line": "Cu 2p3/2", "atom": "Cu5", "which_is": "surface Cu bonded to O, and to N of the species", "atoms_like_it_with_itself": 1, "bond_lengths_ang": {"O": [1.88], "species N": [1.97]}, "height_over_the_clean_face's_outermost_heavy_atom_ang": -0.3, "binding_energy_eV": {"r²SCAN": 937.74, "HSE06": 937.81, "PBEsol": 937.7}, "shifts": [{"from": "the substrate's own line", "eV": {"r²SCAN": 0.34, "HSE06": 0.35, "PBEsol": 0.3}, "initial-state_part_in_r²SCAN_eV": -0.2, "final-state_part_in_r²SCAN_eV": 0.54}], "in_r²SCAN": {"bader_charge_without_and_with_the_hole_e": [0.53, 1.1], "correction_for_the_hole's_images_already_included_eV": 2.37}}], "agreement_of_the_functionals": {"shifts_whose_sign_they_agree_on": 5, "shifts_whose_sign_they_disagree_on": 0, "their_mean_span": "0.08 eV, or 17% of the shifts' mean size"}, "clean_face's_top_atoms'_binding_energies_in_r²SCAN_eV": ["Cu bonded to 2 O, 0.7 Å deep: 937.66", "Cu bonded to O, 1.2 Å deep: 937.54"], "structure": {"about": "In Å, with z along the outward normal. The atoms with lines are numbered, and the rest of the species and the slab's nearest atoms follow.", "cell_ang": [[11.965, 0.0, 0.0], [-5.982, 10.362, 0.0], [0.0, 0.0, 24.0]], "atoms": ["Si1 0.00 0.00 0.00", "N2 1.18 -0.86 -1.11", "C3 2.56 -0.38 -0.79", "C4 -1.75 -0.24 -0.56", "Cu5 1.00 -0.66 -3.07", "C 0.46 1.79 0.13", "H 0.63 2.26 -0.85", "H -0.36 2.32 0.62", "H 1.36 1.93 0.74", "H -2.41 0.00 0.29", "H -1.97 -1.27 -0.86", "H -2.03 0.42 -1.38", "C 0.17 -0.78 1.70", "H -0.27 -1.78 1.75", "H -0.38 -0.14 2.40", "H 1.20 -0.83 2.06", "C 1.13 -2.32 -0.81", "H 2.67 0.66 -1.11", "H 3.29 -1.00 -1.32", "H 2.75 -0.46 0.28", "H 0.12 -2.70 -0.97", "H 1.43 -2.51 0.22", "H 1.82 -2.86 -1.47", "O 1.09 -0.54 -4.94", "O 1.02 2.42 -2.93", "O 4.47 -2.09 -2.97", "Cu 3.00 -2.91 -3.63", "O -1.86 -2.79 -2.81", "O -2.04 0.69 -3.91", "O 1.44 -3.88 -3.87", "Cu -0.29 -3.32 -3.53", "Cu 4.48 -0.41 -3.63", "Cu -2.02 -1.13 -3.55", "Cu -0.49 1.61 -3.48", "Cu 2.63 1.98 -3.63", "Cu -3.31 1.95 -3.47", "Cu -0.32 -1.41 -5.79", "Cu 2.60 -1.26 -5.78", "Cu 1.09 1.12 -5.82", "Cu 0.89 4.10 -3.56", "O 4.37 1.42 -3.86", "Cu 1.44 -5.67 -3.41"]}, "run_times": ["the ground state of a slab in VASP, in PBEsol and then r²SCAN and then HSE06, with its answer to a field (118 atoms): 3,252 s on 16 vCPUs (AMD EPYC).", "a core hole of a slab in VASP, in PBEsol and then r²SCAN and then HSE06, 5 runs (118 atoms): 1,481 to 4,411 s each on 16 vCPUs (AMD EPYC, Intel Xeon)."]}